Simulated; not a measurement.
{"formula": "LiSc3S4", "space_group": "Cmmm", "property": "band gap", "method": {"name": "HSE06, without phonons or spin–orbit coupling", "program": "dft", "known_error": "In our tests HSE06 closed several narrow gaps, of up to 0.3 eV, and an optical one of 0.75 eV. A zero can also be false where the real crystal has a lower symmetry."}, "notes": ["The calculation keeps the crystal's symmetry, so it could miss a gap that needs orbitals or charges to order, or atoms to pair."], "structure": {"cell": {"a": 7.379, "b": 10.392, "c": 3.67}, "sites": [["Li", "2a", 0, 0, 0], ["Sc", "2b", 0.5, 0, 0], ["Sc", "4f", 0.25, 0.25, 0.5], ["S", "4h", 0.2507, 0, 0.5], ["S", "4i", 0, 0.2487, 0]], "relaxed_in": "r²SCAN", "starting_structure": "a calculated one from the Open Quantum Materials Database"}, "values": {"band_gap_eV": 0.0}, "ground_state": {"method": "r²SCAN", "program": "dft", "energy_above_hull_meV_per_atom": 0, "band_gap_eV": 0.0, "magnetic_order": "none"}, "run_times": {"this_property": ["HSE06 single point with band energies (8 atoms, 128 k-points, bands at 4 k-points): 10 s on 16 vCPUs (Intel Xeon 6975P-C)."]}}